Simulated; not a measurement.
{"formula": "Ti5Ta5Mo2", "space_group": "C2/m", "property": "plasma frequency and Fermi velocity", "method": {"name": "r²SCAN", "program": "The DFT code and BoltzTraP2 26.3.1", "known_error": "In our tests on 28 metals, its plasma frequencies missed the measured ones by 13% in the median and were mostly too high, most of all in the magnets Fe and FeSn, at 1.7 and 2.6 times the measured."}, "notes": ["BoltzTraP2 interpolated the bands from 5762 irreducible k-points. The sums over the Fermi surface are at 300 K, without spin–orbit coupling. The plasma frequency is Drude's, unscreened. All electrons are taken to have one mean free path λ, which isn't calculated. Correlations that make electrons heavier are left out."], "structure": {"cell": {"a": 13.729, "b": 4.58, "c": 7.942, "beta": 124.59}, "sites": [["Ti", "2a", 0, 0, 0], ["Ti", "4i", 0.1707, 0, 0.848], ["Ti", "4i", 0.2541, 0, 0.2699], ["Ta", "2d", 0, 0.5, 0.5], ["Ta", "4i", 0.0905, 0, 0.4306], ["Ta", "4i", 0.3448, 0, 0.6917], ["Mo", "4i", 0.4132, 0, 0.0833]], "relaxed_in": "r²SCAN", "starting_structure": "a calculated one from the Alexandria database"}, "values": {"plasma_frequency_eV": 3.8, "rms_fermi_velocity_1e5_m_per_s": 2.86, "resistivity_times_mean_free_path_1e-16_ohm_m2": 10.7, "lowest_plasma_frequency_eV": 3.54, "highest_plasma_frequency_eV": 4.09, "resistivity_times_mean_free_path_along_best_axis_1e-16_ohm_m2": 9.19, "resistivity_times_mean_free_path_along_worst_axis_1e-16_ohm_m2": 12.4}, "ground_state": {"method": "r²SCAN", "program": "dft", "energy_above_hull_meV_per_atom": 68, "magnetic_order": "none"}, "notes_on_the_results": {"notes": ["The plasma frequency is 4.09 eV at 4° from the normal to the ab plane, 3.76 at 4° from a and 3.54 along b, with a root mean square of 3.80. On their own k-mesh, these sums have 1.16 states per eV and atom at the Fermi level.", "The resistivity times λ is 9.19 × 10⁻¹⁶ Ω m² at 13° from c, 11.0 at 13° from the normal to the bc plane and 12.4 along b, with a harmonic mean of 10.7."]}, "run_times": {"this_property": ["r²SCAN single point with band energies, 14 runs (12 atoms, 240 k-points): from 12 s (bands at 94 k-points) to 55 s (bands at 1,023 k-points) on 16 vCPUs (AMD EPYC), summing to 6.8 min.", "BoltzTraP2, band interpolation and Boltzmann transport, 4 runs (12 atoms, 13 bands): from 4 s (94 irreducible k-points) to 19 s (2,046 irreducible k-points) on 4 vCPUs (Intel Xeon), summing to 35 s.", "BoltzTraP2, band interpolation and Boltzmann transport (12 atoms, 13 bands, 5,762 irreducible k-points): 1.8 min on 32 vCPUs (AMD EPYC).", "Together these used 2.8 vCPU-hours."]}}